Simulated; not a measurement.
{"formula": "Mo2Rh", "space_group": "I4/mmm", "property": "optical response and colour of a metal", "method": {"name": "r²SCAN", "program": "dft", "known_error": "In our tests on 21 metals, its reflectance near 633 nm missed the measured one by 4 percentage points in the median, but by 19 to 28 in copper, TiN and AuAl₂, and in an earlier test by 38 in VN."}, "notes": ["The spectrum is that of independent particles, without local fields or spin–orbit coupling. The free electrons' damping isn't calculated, but taken as 0.1 eV. The transitions between bands are smeared by 0.1 eV, and their lifetimes, which would smooth peaks and dips, are left out.", "A reflectance is a flat surface's at normal incidence, and the colour is that of its mirror reflection in daylight. They and ε are means over polarisations. The film is free-standing and has that mean ε, and the sunlight is AM1.5G. The sphere is far smaller than the wavelength, and a value for a range is a mean over photon energy. The dip is the lowest clear local minimum from 390 to 750 nm, and its place is only rough.", "The lowest plasmon is taken as the first energy at which ε₁ rises through zero with an ε₂ under 2, or under 5 if that zero is sharp. The strongest peak of energy loss can lie far higher. Over 8 eV ε₁ often grazes zero, so the plasmon can be many eV wide, and another zero could have counted. Its energy hasn't been tested against measurement."], "structure": {"cell": {"a": 2.701, "c": 12.309}, "sites": [["Mo", "4e", 0, 0, 0.3413], ["Rh", "2a", 0, 0, 0]], "relaxed_in": "r²SCAN", "starting_structure": "a calculated one from the Alexandria database"}, "values": {"unscreened_plasma_energy_of_free_electrons_eV": 6.45, "least_unscreened_plasma_energy_over_polarisations_eV": 5.87, "polarisation_of_plasmon_and_onset": "across c", "lowest_plasmon_eV": 10.44, "interband_onset_eV": null, "reflectance_percent": {"450 nm": 62, "550 nm": 65, "633 nm": 66, "650 nm": 66}, "permittivity_at_633_nm": {"ε1": -1.1, "ε2": 40}, "dip_in_reflectance": {"wavelength_nm": 440, "reflectance_percent": 62}, "interband_ε2": {"0.5 eV": 47, "0.75 eV": 48, "1 eV": 51, "1.25 eV": 71, "1.5 eV": 50, "2 eV": 39, "3 eV": 33, "5 eV": 12}, "plasmonic_quality_−ε1/ε2_at_633_nm": 0.03, "colour_CIELAB": {"L*": 85, "a*": -2, "b*": 2, "C*": 3}, "sunlight_absorbed_by_an_opaque_piece_percent": 32, "daylight_through_a_10_nm_film_percent": 9, "width_of_hyperbolic_range_eV": 0.0, "absorption_of_a_small_sphere_in_water_um2_per_um3": {"400 to 700 nm": 7.4, "700 to 1350 nm": 2.6}, "mean_interband_ε2_from_800_to_2500_nm": 54}, "ground_state": {"method": "r²SCAN", "program": "dft", "energy_above_hull_meV_per_atom": 83, "magnetic_order": "none"}, "notes_on_the_results": {"notes": ["The free electrons' plasma energy is 6.45 eV (6.7 across c and 5.9 along c). The plasmon is given for light polarised across c, where the crystal conducts best. That polarisation's ε₁ first rises through zero at 0.84 eV, but with an ε₂ of 44 that is too damped to count as a plasmon. The lowest zero that is sharp, or has little loss, is the plasmon at 10.44 eV.", "Up to 8 eV, the mean ε₂ of the transitions between bands has a local peak of 71 at 1.2 eV. For light polarised across c, the ε₂ of the transitions between bands is already over 1 at 0.3 eV, the lowest energy that is looked at, so no onset is given. A clear window, in which it stays under 1 just above the plasmon, is looked for only where the plasmon lies under 5 eV.", "At 633 nm, by axis, ε is −7.7 + 36i across c and 12 + 47i along c. Depending on the polarisation, it reflects 67% across c and 64% along c, a contrast of 3 points.", "The absorption of a small sphere of it in water has no strong, clear peak between 0.5 and 5 eV, but rises to 31 μm² per μm³ by 5 eV. The sphere's plasmon needs ε₁ near −3.5 and a small ε₂.", "From 1.44 eV to 2.15 eV, ε₁ is negative for one polarisation and positive for another, and that is the widest of several such stretches. But to count as hyperbolic it has to be larger in size than ε₂ in both, and no such range is 0.05 eV wide. Within that stretch it comes nearest at 1.84 eV, where ε is −10 + 41i across c and 13 + 40i along c."]}, "run_times": {"this_property": ["r²SCAN single point with independent-particle optics (3 atoms, 1,600 k-points, 54 bands, k·p interpolation between the k-points): 84 s on 4 vCPUs (Intel Xeon)."]}}